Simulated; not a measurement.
{"formula": "BiPdSe", "space_group": "P2_13", "property": "phonon-limited electrical resistivity", "method": {"name": "Harmonic phonons and their coupling to the electrons by linear response in r²SCAN, without spin–orbit coupling, and then the Boltzmann equation, whose result our own script scales to the converged plasma energy", "program": "dft", "known_error": "In our tests it gave 0.35 to 1.6 times the measured resistivities of 37 compounds, and typically 0.85 times."}, "notes": ["The mesh of phonons stands for a supercell 11 Å wide. The electrons' smearing of 0.4 eV, with which the phonons were calculated, can hide a weak charge-density wave. For the sums over the Fermi surface, the phonons and their coupling were interpolated onto a much denser mesh.", "The wire is a square one along an edge of the cubic cell, whose walls scatter every electron diffusely. Wires in other directions may differ: in our two tests on cubic metals, they gave up to 7% more in NiAl, and about twice as much in ReO₃.", "Spin–orbit coupling is left out, which may matter with Bi.", "In our tests on 20 superconductors, λ in r²SCAN was typically 1.5 times the value inferred from experiment."], "caution": "Some of these results are doubtful; see the notes after them.", "structure": {"cell": {"a": 6.497}, "sites": [["Bi", "4a", 0.3719, 0.3719, 0.3719], ["Pd", "4a", 0.0105, 0.0105, 0.0105], ["Se", "4a", 0.6184, 0.6184, 0.6184]], "relaxed_in": "r²SCAN", "starting_structure": "a calculated one from the Materials Project"}, "values": {"resistivity_300K_microohm_cm": 50, "resistivity_rise_300K_percent_per_K": 0.35, "resistivity_77K_microohm_cm": 9.3, "resistivity_of_8nm_wire_along_best_of_three_axes_300K_microohm_cm": 97, "current_weighted_mean_free_path_300K_nm": 7.9, "drude_lifetime_300K_fs": 12, "electronic_thermal_conductivity_by_wiedemann_franz_300K_W_per_m_K": 15, "plasma_energy_eV": 2.9, "root_mean_square_fermi_speed_1e6_m_per_s": 0.38, "states_of_both_spins_at_fermi_level_per_eV_per_atom": 0.49, "electron_phonon_coupling_lambda": 0.4, "transport_electron_phonon_coupling": 0.4, "phonon_energy_below_which_half_of_the_transport_coupling_lies_meV": 13, "phonon_energy_below_which_half_of_the_resistivity_at_77K_lies_meV": 10}, "ground_state": {"method": "r²SCAN", "program": "dft", "energy_above_hull_meV_per_atom": 0, "magnetic_order": "none"}, "notes_on_the_results": {"notes": ["The density of states is averaged over much less than 0.1 eV, and a mean over that range differs from it.", "In μΩ cm, the resistivity is 1207 times the transport coupling, λ_tr, over the square of the plasma energy in eV, times 0.97 for how fully 300 K excites the phonons, and times 0.86 for the rest: the current favours the states that scatter least, and the bands change within kT of the Fermi level. The rise with temperature and the value at 77 K are by Ziman's formula, which at 77 K lay 10 to 80% above the full Boltzmann equation in our tests.", "The mean free path isn't scaled to the converged plasma energy, and its convergence with the mesh for the Fermi surface wasn't checked. With an eighth of the points on the mesh for the Fermi surface, the resistivity comes out 9% lower, and the wire's differs by 2%. That is usually mostly the coarser mesh's own error, and no error bar. The full mesh's density of states is within 3% of the converged one. The phonons' own mesh wasn't refined. At q = (0.5, 0, 0) and q = (0.5, 0.5, 0.5) in the reciprocal axes of the cell that is given, where a distortion would double the primitive cell, the phonons are merely interpolated, so an instability there could be missed."]}, "run_times": {"this_property": ["r²SCAN single point, 2 runs (12 atoms): 13 s (32 k-points) and 56 s (432 k-points) on 4 vCPUs (Intel Xeon).", "r²SCAN relaxation (12 atoms, 128 k-points, 2 steps): 29 s on 4 vCPUs (Intel Xeon).", "r²SCAN DFPT electron–phonon coupling with its ground state, Boltzmann resistivity and Eliashberg equations (12 atoms, 108 k-points, 4-point q-mesh, 2,048-point fine k- and q-mesh): 11 min on 60 vCPUs (AMD EPYC).", "Together these used 11 vCPU-hours."]}}